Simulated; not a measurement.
{"title": "Hydrogen abstraction by a radical, on α-cristobalite SiO₂(101) with 4.9 single silanols per nm²: first AlMe₂Cl monomer binds at O–H and loses Me as CH₄; and in this step the radical NH₂ takes a hydrogen from the grafted group's Me", "sort": "hydrogen abstraction by a radical", "process": "Steps of this sort occur in a plasma's half-cycle of atomic layer deposition. These molecules and this surface are one of many combinations that were calculated for comparison, and need not be a working process.", "equation": "O–AlMeCl* + NH₂ → O–AlCl(CH₂)* + NH₃", "notation": "A star marks what is bound to the surface. The atoms before a grafted atom count the surface's hydrogens that its ligands have taken, and it may be bonded to more. Me is methyl.", "surface": "α-cristobalite SiO₂(101) with 4.9 single silanols per nm², carrying the product of O–H* + AlMe₂Cl → O–AlMeCl* + CH₄. Its Al atom is bonded to one O and one OH of the face's own", "molecules": ["AlMe₂Cl, chlorodimethylaluminium (DMAC)", "NH₂, amino radical"], "series": [{"series": "on several surfaces: first AlMe₂Cl monomer binds at X–H and loses Me as CH₄; and in this step the radical NH₂ takes a hydrogen from the grafted group's Me", "what_changes": "the surface", "here": "α-cristobalite SiO₂(101) with 4.9 single silanols per nm²"}, {"series": "on α-cristobalite SiO₂(101) with 4.9 single silanols per nm²: first a precursor of Al binds at O–H and loses Me as CH₄; and in this step the radical NH₂ takes a hydrogen from the grafted group's Me", "what_changes": "the rest of the precursor", "here": "AlMe₂Cl monomer"}, {"series": "on α-cristobalite SiO₂(101) with 4.9 single silanols per nm²: first AlMe₂Cl monomer binds at O–H and loses Me as CH₄; and in this step the radical R takes a hydrogen from the grafted group's Me", "what_changes": "the radical R", "here": "NH₂"}], "method": {"slab": "The slab was cut from the bulk crystal, with two sheets of tetrahedra. Its lowest layers are held at the bulk's places, and their cut bonds are capped with H. Its top was annealed with the learned potential PET-MAD-S 1.6, and r²SCAN+rVV10 then chose among several forms. The cell has r²SCAN+rVV10's own lattice constants. For this record DFT relaxed all but the 40 held atoms of the slab's 117 (AlSi₃₂CH₁₈O₆₄Cl), in a periodic cell of 12.86 by 12.86 Å at 99° (1.63 nm²) that is 25 Å high. Any DFT that went into making the slab beforehand, as for its lattice constants, was done in our DFT code, another plane-wave PAW code.", "dft": "Plane-wave PAW DFT in VASP 6.6.1, with a cutoff of 500 eV, the Γ point alone, Gaussian smearing of 0.01 eV and a dipole correction. Each gas is one molecule in a box, at the same cutoff. The PAW datasets are VASP's Al, C_GW_new, Cl_h, H_GW, N_GW_new, O_GW_new and Si, whose projectors are applied in real space on slabs. Structures were converged on r²SCAN+rVV10's own forces, to 0.03 eV/Å unless a doubt says otherwise, by our optimiser, in which a learned potential only chooses the next point. Each energy is then a single point from a fresh start, with its total moment held at a whole number. Where a closed shell on a slab had orbitals that polarise easily, or a narrow gap, a start with opposed moments was tried too, and a triplet if that won, if the gap was narrow or, in r²SCAN+rVV10, if one atom had filled and empty levels close together. A molecule with a small gap was tried at other total moments. Other methods began from r²SCAN+rVV10's moments, and on a slab kept an open shell's total. The lowest state is given, and that search can miss a lower one. The values in HSE06-D3(BJ), rev-vdW-DF2 and RPBE are such single points on r²SCAN+rVV10's structures, and not those methods' own minima or saddles. RPBE has no dispersion term, so can put a state that dispersion binds, as it does a large adsorbed molecule, far too high. Short launches in RPBE start each run, seed its spins, and print the charges of r²SCAN+rVV10's orbitals, which they then hold still. Their energies and forces, of which VASP can warn, aren't used.", "search": "The radical was set down by rule at the 2 most open sites, and the path was sought in DFT from there, with no wider search. Each saddle has a negative curvature in DFT, and was followed down on both sides. Another path, or another reaction altogether, may exist.", "zero_point_terms": "They are harmonic, from the vibrations of 8 atoms at and around the reacting bonds, with all the others held. Each is for r²SCAN+rVV10's own states, and needn't suit a method whose value is between others. DFT's are from central differences of 0.03 Å, which soften the turning of an X–H, so that a free H₂'s or HF's reads up to about 200i cm⁻¹. "}, "known_errors": ["This sort of step hasn't been checked against measurements. Where 17 of our saddles' energies from the gas were set against experiments, mostly for small molecules on silicon and metals, r²SCAN+rVV10 was off by 0.38 eV on average (70% of their mean size), and too low in 16. On the same structures the error was 0.30 eV (55%) in rev-vdW-DF2, 0.28 eV (51%) in RPBE. These checks, and any counts of repeated searches, are from calculations in our DFT code, another code. On our DFT code's structures for 81 cases, VASP's barriers and energies differed from that code's by a mean 0.016 eV in r²SCAN+rVV10 (1.4% of their mean size), by 0.009 eV or less in HSE06-D3(BJ) and RPBE (under 1%), and by 0.031 eV in rev-vdW-DF2 (3%). In the 38 quickest of 64 cases that were repeated whole, r²SCAN+rVV10's values differed by a median 0.013 eV (1%). But three of those searches ended with another path or site, and had values up to fourfold, or 1.5 eV, apart.", "In our DFT code, a finer k-mesh moved barriers and reaction energies by under 0.01 eV on average (under 1%), and by 0.17 eV at most.", "Energies are electronic ones, extrapolated to no smearing, with no zero-point, thermal or entropy terms and no spin–orbit coupling. They hold for this slab and coverage, and the slab's size wasn't varied for this case."], "doubts": ["Some of these results are doubtful; see the notes after them."], "reacting_bonds": {"site_and_mechanism": "from a CH₃ bonded to one Al", "bonds_to_form": ["N118–H114"], "bonds_to_break": ["C113–H114"]}, "outcome": "One saddle was found on the path.", "values": [{"quantity": "barrier", "definition": "The energy of the saddle less that of the path's start.", "eV": {"r²SCAN+rVV10": 0.27, "HSE06-D3(BJ)": 0.34, "rev-vdW-DF2": 0.13, "RPBE": 0.19}, "agreement": "The slab's 3 methods with dispersion span 0.21 eV, or 78% of r²SCAN+rVV10's value.", "zero_point_term_to_add_eV": {"r²SCAN+rVV10": -0.03}}, {"quantity": "saddle's energy from the gas", "definition": "The energy of the saddle less that of the reactants apart. It's negative where the saddle lies below the gas's level.", "eV": {"r²SCAN+rVV10": 0.16, "HSE06-D3(BJ)": 0.22, "rev-vdW-DF2": 0.03, "RPBE": 0.2}, "agreement": "The slab's 3 methods with dispersion agree on the sign, and span 0.19 eV, or 119% of r²SCAN+rVV10's value. RPBE, without dispersion, has the same sign as r²SCAN+rVV10.", "zero_point_term_to_add_eV": {"r²SCAN+rVV10": -0.02}}, {"quantity": "reverse barrier", "definition": "The energy of the saddle less that of the path's end.", "eV": {"r²SCAN+rVV10": 0.61, "HSE06-D3(BJ)": 0.66, "rev-vdW-DF2": 0.49, "RPBE": 0.54}, "agreement": "The slab's 3 methods with dispersion span 0.17 eV, or 28% of r²SCAN+rVV10's value.", "zero_point_term_to_add_eV": {"r²SCAN+rVV10": -0.1}}, {"quantity": "adsorption energy", "definition": "The energy of the path's start less that of the reactants apart. It's negative where the gas binds, before it reacts. That state is only where the aimed path led, and no other place was searched.", "eV": {"r²SCAN+rVV10": -0.11, "HSE06-D3(BJ)": -0.12, "rev-vdW-DF2": -0.1, "RPBE": 0.0}, "agreement": "The slab's 3 methods with dispersion agree on the sign, and span 0.02 eV, or 18% of r²SCAN+rVV10's value.", "zero_point_term_to_add_eV": {"r²SCAN+rVV10": 0.01}}, {"quantity": "reaction energy", "definition": "The energy of the products apart less that of the reactants apart. It's negative where the step releases energy. The surface after was relaxed from this path's end, and may not be in its lowest form.", "eV": {"r²SCAN+rVV10": -0.34, "HSE06-D3(BJ)": -0.34, "rev-vdW-DF2": -0.36, "RPBE": -0.35}, "agreement": "The slab's 3 methods with dispersion agree on the sign, and span 0.02 eV, or 6% of r²SCAN+rVV10's value. RPBE, without dispersion, has the same sign as r²SCAN+rVV10.", "zero_point_term_to_add_eV": {"r²SCAN+rVV10": 0.06}}, {"quantity": "reaction energy before anything leaves", "definition": "The energy of the path's end less that of the reactants apart.", "eV": {"r²SCAN+rVV10": -0.45, "HSE06-D3(BJ)": -0.44, "rev-vdW-DF2": -0.47, "RPBE": -0.34}, "agreement": "The slab's 3 methods with dispersion agree on the sign, and span 0.03 eV, or 7% of r²SCAN+rVV10's value. RPBE, without dispersion, has the same sign as r²SCAN+rVV10.", "zero_point_term_to_add_eV": {"r²SCAN+rVV10": 0.08}}, {"quantity": "desorption energy of what leaves", "definition": "The energy of the products apart less that of the path's end. It includes the surface's relaxation afterwards, and no barrier to it was searched for.", "eV": {"r²SCAN+rVV10": 0.11, "HSE06-D3(BJ)": 0.1, "rev-vdW-DF2": 0.1, "RPBE": -0.01}, "agreement": "The slab's 3 methods with dispersion agree on the sign, and span 0.01 eV, or 9% of r²SCAN+rVV10's value.", "zero_point_term_to_add_eV": {"r²SCAN+rVV10": -0.02}}], "rate_constants": {"about": "log₁₀ of rates in s⁻¹ over one saddle at one site, by harmonic transition-state theory. Each takes its method's energies, and r²SCAN+rVV10's quantum vibrations of the atoms that the zero-point terms cover, with those under 50 cm⁻¹ raised to that. The spread is that of the methods with dispersion. It isn't the whole error, since tunnelling, other paths, anharmonic motion and the other atoms' entropy are left out. None is given where a barrier is too low for the theory, or from a molecule that the method binds by under 3kT. They haven't been checked against measurements, and aren't rates of growth or etching.", "tables": [{"of": "From the gas over the saddle. It's for a free site and an ideal gas at 1 Torr, and holds while adsorbed molecules mostly desorb again. None is given where they would mostly fill the site.", "rates": [{"celsius": 100, "log10_per_second": {"r²SCAN+rVV10": 1.3, "HSE06-D3(BJ)": 0.5, "rev-vdW-DF2": 3.0, "RPBE": 0.8}, "spread_in_decades": 2.5}, {"celsius": 200, "log10_per_second": {"r²SCAN+rVV10": 1.7, "HSE06-D3(BJ)": 1.0, "rev-vdW-DF2": 3.1, "RPBE": 1.3}, "spread_in_decades": 2.1}, {"celsius": 300, "log10_per_second": {"r²SCAN+rVV10": 2.0, "HSE06-D3(BJ)": 1.4, "rev-vdW-DF2": 3.1, "RPBE": 1.7}, "spread_in_decades": 1.7}, {"celsius": 400, "log10_per_second": {"r²SCAN+rVV10": 2.2, "HSE06-D3(BJ)": 1.8, "rev-vdW-DF2": 3.2, "RPBE": 1.9}, "spread_in_decades": 1.4}]}, {"of": "From the path's start over the saddle. The molecule can desorb instead, so this doesn't rank gases by how readily they react.", "rates": [{"celsius": 100, "log10_per_second": {"r²SCAN+rVV10": 7.4, "HSE06-D3(BJ)": 6.5, "rev-vdW-DF2": null, "RPBE": null}}]}]}, "notes": ["A separate search over sites and conformers found no product of this equation alone that lies more than 0.05 eV below this path's.", "HSE06-D3(BJ)'s exact exchange is on VASP's coarser grid (PRECFOCK = Fast). "], "states": {"about": "All of these are r²SCAN+rVV10's, unless a key names another method. An atom's number is its place in the cell, and a bonded neighbour is any atom within about 1.3 times the sum of the covalent radii, which at a saddle can be a mere contact. Energies count from the surface before the step, with any arriving gas far away. An imaginary wavenumber is from DFT's curvature along a direction that the optimiser's model gave, so its size is roughly a lower limit. Stiff vibrations are the harmonic ones above 1300 cm⁻¹, of the atoms around the reacting bonds alone. An atom's moment is that within its Voronoi cell. A slab's gap and edges are those of the whole thin slab at its k-points, surface states and underside included, so they aren't the material's own. Where a molecule has no bound empty level, its LUMO is a state of its box. The dipole is the whole cell's, and is positive where its positive end is on top. Bader's charges are from VASP's smooth valence density, in basins that critic2 found, and in tests lay up to 0.23 e from those of our DFT code (about 6% of Si's, and 10% of H's). ", "in_order": [{"state": "the surface before the step", "is": "a minimum", "lengths_Å": {"C113–H114": 1.09}, "stiff_vibrations_per_cm": [1439, 1440, 3009, 3088, 3090], "bonded_neighbours_Å": {"C113": "H114 1.09, H116 1.10, H115 1.10, Al112 1.93", "H114": "C113 1.09"}, "bader_charges_e": {"C113": -0.7, "H114": 0.0}, "gap_eV": {"r²SCAN+rVV10": 5.51, "HSE06-D3(BJ)": 6.39}, "band_edges_from_the_vacuum_eV": {"r²SCAN+rVV10": {"highest_filled": -7.32, "lowest_empty": -1.82}, "HSE06-D3(BJ)": {"highest_filled": -7.99, "lowest_empty": -1.6}}, "dipole_e_Å": -0.3}, {"state": "the arriving gas", "is": "a molecule of NH₂", "stiff_vibrations_per_cm": [1527, 3339, 3430], "bonded_neighbours_Å": {"N118": "H119 1.03, H120 1.03"}, "bader_charges_e": {"N118": -0.76}, "moments_muB": {"molecule": 1.0, "N118": 0.86}, "homo_lumo_gap_eV": {"r²SCAN+rVV10": 3.94, "HSE06-D3(BJ)": 5.16}}, {"state": "the path's start", "is": "a minimum", "energy_eV": -0.11, "lengths_Å": {"N118–H114": 2.65, "C113–H114": 1.1}, "stiff_vibrations_per_cm": [1436, 1440, 1524, 3005, 3083, 3087, 3337, 3427], "bonded_neighbours_Å": {"C113": "H115 1.10, H114 1.10, H116 1.10, Al112 1.93", "H114": "C113 1.10", "N118": "H119 1.03, H120 1.03"}, "bader_charges_e": {"C113": -0.7, "H114": 0.01, "N118": -0.81, "sum over the atoms from the gas": -0.01}, "moments_muB": {"cell": 1.0, "N118": 0.84}, "gap_eV": {"r²SCAN+rVV10": 3.72, "HSE06-D3(BJ)": 4.79}, "dipole_e_Å": -0.14}, {"state": "the saddle", "is": "a saddle", "energy_eV": 0.16, "lengths_Å": {"N118–H114": 1.35, "C113–H114": 1.27}, "angles_deg": {"C113–H114–N118": 167}, "imaginary_wavenumber_per_cm": 1244, "stiff_vibrations_per_cm": [1336, 1395, 1535, 3052, 3122, 3365, 3456], "bonded_neighbours_Å": {"C113": "H115 1.09, H116 1.09, H114 1.27, Al112 1.93", "H114": "C113 1.27, N118 1.35", "N118": "H119 1.02, H120 1.03, H114 1.35"}, "bader_charges_e": {"C113": -0.82, "H114": 0.23, "N118": -0.98}, "moments_muB": {"cell": 1.0, "N118": 0.5, "C113": 0.28}, "gap_eV": {"r²SCAN+rVV10": 2.31, "HSE06-D3(BJ)": 3.26}, "dipole_e_Å": -0.19}, {"state": "the path's end", "is": "a minimum", "energy_eV": -0.45, "lengths_Å": {"N118–H114": 1.02, "C113–H114": 2.47}, "stiff_vibrations_per_cm": [1374, 1658, 1660, 3082, 3163, 3412, 3525, 3561], "bonded_neighbours_Å": {"C113": "H115 1.09, H116 1.09, Al112 1.92", "H114": "N118 1.02", "N118": "H119 1.02, H120 1.02, H114 1.02"}, "bader_charges_e": {"C113": -0.81, "H114": 0.4, "N118": -1.26}, "moments_muB": {"cell": 1.0, "C113": 0.72}, "gap_eV": {"r²SCAN+rVV10": 2.94, "HSE06-D3(BJ)": 3.76}, "dipole_e_Å": -0.27}, {"state": "the surface after the step", "is": "a minimum", "stiff_vibrations_per_cm": [1375, 3087, 3167], "bonded_neighbours_Å": {"C113": "H115 1.09, H116 1.09, Al112 1.92"}, "bader_charges_e": {"C113": -0.73}, "moments_muB": {"cell": 1.0, "C113": 0.76}, "gap_eV": {"r²SCAN+rVV10": 3.15, "HSE06-D3(BJ)": 3.88}, "band_edges_from_the_vacuum_eV": {"r²SCAN+rVV10": {"highest_filled": -6.11, "lowest_empty": -2.96}, "HSE06-D3(BJ)": {"highest_filled": -6.6, "lowest_empty": -2.72}}, "dipole_e_Å": -0.28}, {"state": "the leaving gas", "is": "a molecule of NH₃", "lengths_Å": {"N118–H114": 1.01}, "stiff_vibrations_per_cm": [1662, 1666, 3449, 3570, 3574], "bonded_neighbours_Å": {"H114": "N118 1.01", "N118": "H114 1.01, H119 1.01, H120 1.01"}, "bader_charges_e": {"H114": 0.41, "N118": -1.24}, "homo_lumo_gap_eV": {"r²SCAN+rVV10": 6.21, "HSE06-D3(BJ)": 6.75}}]}, "structures": {"about": "Positions in Å of the reacting groups and the atoms that hold them, with the vacuum along +z. The slab is periodic in its plane, so two bonded atoms may be printed a cell apart. The minima and saddles are r²SCAN+rVV10's.", "the path's start": "Al112 2.88 11.37 15.01; C113 3.10 9.90 16.24; H114 2.21 9.80 16.86; H115 3.96 10.03 16.91; H116 3.23 8.94 15.72; N118 0.97 11.70 18.23; H119 1.39 11.27 19.06; H120 1.58 12.50 18.04", "the saddle": "Al112 2.87 11.35 15.00; C113 3.04 9.83 16.17; H114 1.93 9.89 16.77; H115 3.80 9.86 16.95; H116 3.01 8.83 15.73; N118 0.91 9.87 17.65; H119 1.19 9.07 18.23; H120 1.18 10.67 18.22", "the path's end": "Al112 2.90 11.36 14.99; C113 3.12 9.85 16.16; H114 1.37 10.80 17.64; H115 3.86 9.78 16.96; H116 2.50 8.96 16.11; N118 0.78 11.47 18.13; H119 0.88 11.26 19.11; H120 1.22 12.37 17.98"}, "notes_on_the_results": {"doubts": ["Another proposed path, which might be lower, came to nothing in DFT. It reacted in another way first.", "The radical takes a hydrogen bond from a surface OH neither at the path's start nor at its top saddle. "]}, "run_times": ["search for the lowest product with the learned potential PET-MAD and D3(BJ), 2 runs (120 to 122 atoms): 408 to 595 s each on 16 vCPUs (AMD EPYC).", "first guesses at the step's saddles with the learned potential PET-MAD and D3(BJ) (122 atoms): 527 s on 16 vCPUs (AMD EPYC).", "relaxations with a learned potential, and not DFT (117 atoms): 47 s on one shared H100.", "checks of the proposed structures with the learned potential PET-MAD and D3(BJ) (122 atoms): 39 s on 8 vCPUs (Intel Xeon).", "r²SCAN+rVV10 relaxation in VASP, with the learned potential PET-MAD choosing the steps (112 atoms): 765 s on 16 vCPUs (AMD EPYC).", "r²SCAN+rVV10 single point in VASP, after a rough start in RPBE, 14 runs (112 to 120 atoms): 230 to 559 s each on 32 vCPUs (AMD EPYC, Intel Xeon).", "r²SCAN+rVV10 relaxation of a molecule in VASP, with the learned potential PET-MAD choosing the steps, 3 runs (3 to 10 atoms): 170 to 507 s each on 8 vCPUs (AMD EPYC, Intel Xeon).", "r²SCAN+rVV10 single point of a molecule in VASP, after a rough start in RPBE, 3 runs (3 to 10 atoms): 120 to 290 s each on 8 vCPUs (AMD EPYC).", "r²SCAN+rVV10 relaxation in VASP, with the learned potential PET-MAD choosing the steps, 10 runs (116 to 117 atoms): 294 to 14,186 s each on 32 vCPUs (AMD EPYC, Intel Xeon).", "r²SCAN+rVV10 search for saddles and their ends in VASP, with the learned potential PET-MAD choosing the steps (120 atoms): 25,827 s on 32 vCPUs (AMD EPYC).", "rev-vdW-DF2 single point of a molecule in VASP, after a rough start in RPBE, 2 runs (3 to 4 atoms): 38 to 164 s each on 8 vCPUs (AMD EPYC).", "RPBE single point of a molecule in VASP, after a rough start in RPBE, 2 runs (3 to 4 atoms): 22 to 84 s each on 8 vCPUs (AMD EPYC).", "HSE06-D3(BJ) single point of a molecule in VASP, after a rough start in RPBE, 2 runs (3 to 4 atoms): 33 to 76 s each on 8 vCPUs (AMD EPYC).", "rev-vdW-DF2 single point in VASP, after a rough start in RPBE, 5 runs (116 to 120 atoms): 192 to 411 s each on 16 vCPUs (AMD EPYC, Intel Xeon).", "RPBE single point in VASP, after a rough start in RPBE, 5 runs (116 to 120 atoms): 306 to 443 s each on 16 vCPUs (AMD EPYC, Intel Xeon).", "HSE06-D3(BJ) single point in VASP, after a rough start in RPBE, 5 runs (116 to 120 atoms): 729 to 1,180 s each on 32 vCPUs (AMD EPYC, Intel Xeon).", "r²SCAN+rVV10 force constants by finite differences in VASP, 5 runs (116 to 120 atoms): 2,127 to 10,722 s each on 32 vCPUs (AMD EPYC, Intel Xeon).", "r²SCAN+rVV10 force constants by finite differences in VASP, 2 runs (3 to 4 atoms): 654 to 2,277 s each on 8 vCPUs (AMD EPYC)."]}